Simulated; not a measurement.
{"formula": "CuCl2·2H2O", "space_group": "Pmna", "property": "a calculation that gave no result", "of": {"calculation": "magnetocrystalline anisotropy", "settings": {"functional": "r2SCAN", "self-consistent": true}}, "method": {"name": "magnetocrystalline anisotropy, for the crystal as relaxed in r²SCAN+U+rVV10 (U = 3 eV on Cu)", "program": "dft"}, "notes": ["The remaining notes are on the crystal's structure and ground state.", "In our tests on ten oxides and oxychlorides of divalent Cu, the gap in r²SCAN with a U missed measured ones by 0.4 eV on average, and was from 1.0 too narrow to 0.4 too wide.", "r²SCAN+U+rVV10 can choose the wrong magnetic order, or give one to a crystal that really has none."], "structure": {"cell": {"a": 7.986, "b": 3.686, "c": 7.234}, "sites": [["Cu", "2a", 0, 0, 0], ["O", "4e", 0.2415, 0, 0], ["H", "8i", 0.1879, 0.1402, 0.4159], ["Cl", "4h", 0, 0.3939, 0.2456]], "relaxed_in": "r²SCAN+U+rVV10 (U = 3 eV on Cu)", "starting_structure": "a measured one from the Crystallography Open Database"}, "ground_state": {"method": "r²SCAN+U+rVV10", "program": "dft", "energy_above_hull_meV_per_atom": 0, "magnetic_order": "antiferromagnetic"}, "notes_on_the_results": {"notes": ["The anisotropy is not settled, since in a self-consistent run the spins cant by 48°, so that the order is no longer collinear. The finest k-mesh has 36 points, with a smearing of 0.05 eV.", "The remaining notes are on the crystal's structure and ground state.", "Its volume ends 5% smaller than in the measured structure from which it began. The calculation leaves out thermal and zero-point expansion."]}, "run_times": {"this_calculation": ["r²SCAN single point with force-theorem magnetic anisotropy, stopped by an error (36 atoms, 36 k-points, spin-polarised): 47 s on 16 vCPUs (AMD EPYC).", "r²SCAN single point (36 atoms, 36 k-points, spin-polarised): 15 s on 16 vCPUs (AMD EPYC).", "pymatgen, Ewald sums of magnetic dipoles: 1 s on 4 vCPUs (AMD EPYC).", "r²SCAN+SOC single point, 5 runs (36 atoms, 36 k-points): 2.1 to 23 min each on 16 vCPUs (AMD EPYC), summing to 34 min.", "Together these used 9.2 vCPU-hours."]}}